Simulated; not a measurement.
{"formula": "AgAlGeSe4", "space_group": "I-4", "property": "band gap under pressure", "method": {"name": "r²SCAN+rVV10, from cells of slightly less and more volume with the shape and atoms relaxed, at 0 K", "program": "dft", "known_error": "In our tests of r²SCAN on nine mostly stiff crystals without moments, the gap's dE/d ln V was on average 1.0 eV from the measured one and its dE/dP 7 meV per GPa, though a soft crystal's error per GPa can be many times that."}, "notes": ["The remaining notes are on the crystal's structure and ground state.", "r²SCAN+rVV10 puts Cu's and Ag's filled d levels too high, so such a compound's gap is typically 0.6 to 1.1 eV too narrow, and can close."], "values": {"gap_slope_with_pressure_meV_per_GPa": null, "gap_slope_with_log_volume_eV": null, "least_direct_gap_slope_with_log_volume_eV": -1.53, "hydrostatic_bulk_modulus_GPa": 39.4}, "structure": {"cell": {"a": 5.79, "c": 10.365}, "sites": [["Ag", "2a", 0, 0, 0], ["Al", "2c", 0, 0.5, 0.25], ["Ge", "2b", 0, 0, 0.5], ["Se", "8g", 0.223, 0.2377, 0.6389]], "relaxed_in": "r²SCAN+rVV10", "starting_structure": "a calculated one, made by putting other elements into a structure from the Materials Project or the Crystallography Open Database and relaxing it with the learned potential PET-OMat"}, "ground_state": {"method": "r²SCAN+rVV10", "program": "dft", "energy_above_hull_meV_per_atom": 0, "band_gap_eV": 1.8, "magnetic_order": "none"}, "notes_on_the_results": {"notes": ["With 2% less and more volume (steps of 0.02 in ln V), and the shape and atoms relaxed, the pressure changes by +0.83 and −0.75 GPa, which is a bulk modulus of 39.4 GPa. Each 1% of volume changes a by 0.40% and c by 0.20%.", "The r²SCAN+rVV10 gap changes by −14 meV when squeezed and by −22 meV when stretched. Those make no single slope, as the bottom of the conduction bands moves to another k-point when stretched. The squeezed side alone gives a dE/d ln V of 0.71 eV and the stretched side −1.08, and neither counts as a result.", "The least direct gap changes by +31 meV when squeezed and by −30 meV when stretched, so its dE/d ln V is −1.53 eV and its dE/dP is 38.8 meV per GPa."]}, "run_times": {"this_property": ["r²SCAN+rVV10 relaxation in a fixed cell, 7 runs (7 atoms, 245 k-points): from 7 s (1 step) to 16 s (3 steps) on 16 vCPUs (AMD EPYC), summing to 85 s.", "r²SCAN+rVV10 single point with band energies, 3 runs (7 atoms, 4×4×4 k-mesh): from 14 s (bands at 47 k-points) to 14 s (bands at 46 k-points) on 4 vCPUs (AMD EPYC), summing to 42 s.", "Together these used 25 vCPU-minutes."]}}